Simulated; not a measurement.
{"series": "Ions by the loss of N from the nitriles XCN, in the gas", "what_changes": "the group X", "about": "These values are gathered from the members' own records, and the series may have further members that aren't given here. A pair of members is compared in the methods that have both. The methods disagree on it if two put it in opposite orders, each by more than any stated margin, and it's otherwise too close to tell if one is within that margin. Signs are counted likewise. A percentage is null where the mean size is within the margin. Agreement between methods doesn't show that they're right.", "quantities": [{"quantity": "the threshold at 0 K of dissociative ionisation, in eV", "methods_and_checks": ["A threshold is the least energy that an electron has to bring for the parts at rest, with no barrier or resonance calculated, and a negative one means that the step gives out energy. Single points in PySCF, in a triple-zeta basis with diffuse functions (quadruple zeta for CCSD(T)), on ωB97X-D3(BJ) structures, with a shared spin–orbit shift and, unless the value is vertical, zero-point energy. A member may never have been made. Each ion has the lowest form that any start reached. Other isomers weren't searched for, and may lie lower. The check that follows covers only the members that are marked as within it. On 16 measured thresholds of dissociative ionisation (of halomethanes, three hydrides and three carbonyls), ωB97M-V is off by a mean of 0.25 eV (2.1%), which passes the limit of 3% that was set beforehand, as do its trends."], "members": [{"member": "e⁻ + HCN → CH⁺ + N + 2 e⁻", "note": "It's within the check.", "ωB97M-V": 20.32, "PBE0-D3(BJ)": 20.6, "r²SCAN-D4": 20.49, "B2GP-PLYP-D3(BJ)": 20.39, "CCSD(T)": 20.1}, {"member": "e⁻ + FCN → CF⁺ + N + 2 e⁻", "note": "It's within the check.", "ωB97M-V": 16.34, "PBE0-D3(BJ)": 16.67, "r²SCAN-D4": 16.58, "B2GP-PLYP-D3(BJ)": 16.45, "CCSD(T)": 16.2}, {"member": "e⁻ + ClCN → CCl⁺ + N + 2 e⁻", "note": "It's within the check.", "ωB97M-V": 16.7, "PBE0-D3(BJ)": 16.96, "r²SCAN-D4": 16.82, "B2GP-PLYP-D3(BJ)": 16.8, "CCSD(T)": 16.57}, {"member": "e⁻ + BrCN → CBr⁺ + N + 2 e⁻", "note": "It's within the check.", "ωB97M-V": 16.78, "PBE0-D3(BJ)": 16.93, "r²SCAN-D4": 16.75, "B2GP-PLYP-D3(BJ)": 16.78, "CCSD(T)": 16.57}, {"member": "e⁻ + ICN → CI⁺ + N + 2 e⁻", "note": "It's within the check. ωB97M-V is 0.40 eV from CCSD(T) for this value, so the main value is unsure.", "ωB97M-V": 16.94, "PBE0-D3(BJ)": 16.94, "r²SCAN-D4": 16.74, "B2GP-PLYP-D3(BJ)": 16.78, "CCSD(T)": 16.54}, {"member": "e⁻ + C2N2 → NCC⁺ + N + 2 e⁻", "note": "It's within the check.", "ωB97M-V": 19.51, "PBE0-D3(BJ)": 19.73, "r²SCAN-D4": 19.6, "B2GP-PLYP-D3(BJ)": 19.53, "CCSD(T)": 19.3}, {"member": "e⁻ + MeCN → CMe⁺ + N + 2 e⁻", "note": "It's within the check.", "ωB97M-V": 17.55, "PBE0-D3(BJ)": 17.76, "r²SCAN-D4": 17.66, "B2GP-PLYP-D3(BJ)": 17.74, "CCSD(T)": 17.58}, {"member": "e⁻ + CH2FCN → CH2FC⁺ (rearranged) + N + 2 e⁻", "note": "CH2FC⁺ has 2 stretched or broken C–H bonds (2.04 Å) and 2 new C–H contacts at a bonding distance (1.10 Å). So this value isn't comparable with an intact ion's.", "ωB97M-V": 15.42, "PBE0-D3(BJ)": 15.4, "r²SCAN-D4": 15.2, "B2GP-PLYP-D3(BJ)": 15.49, "CCSD(T)": 15.47}, {"member": "e⁻ + CF3CN → CF3C⁺ (rearranged) + N + 2 e⁻", "note": "CF3C⁺ has 1 stretched or broken C–F bond (2.39 Å) and 1 new C–F contact at a bonding distance (1.23 Å). So this value isn't comparable with an intact ion's.", "ωB97M-V": 17.6, "PBE0-D3(BJ)": 17.54, "r²SCAN-D4": 17.35, "B2GP-PLYP-D3(BJ)": 17.72, "CCSD(T)": 17.66}, {"member": "e⁻ + HC3N → CHCC⁺ + N + 2 e⁻", "note": "It's within the check.", "ωB97M-V": 17.51, "PBE0-D3(BJ)": 17.71, "r²SCAN-D4": 17.57, "B2GP-PLYP-D3(BJ)": 17.51, "CCSD(T)": 17.36}], "agreement": {"margin": 0.05, "all methods": {"on_each_member's_sign": {"agree": 10, "disagree": 0}, "on_each_pair's_order": {"agree": 39, "disagree": 4, "too_close_to_tell": 2}}, "PBE0-D3(BJ) against ωB97M-V": {"on_each_member's_sign": {"agree": 10, "disagree": 0}, "on_each_pair's_order": {"agree": 39, "disagree": 1, "too_close_to_tell": 5}, "mean_difference": 0.157, "mean_absolute_difference_as_percent_of_the_mean_size": 1.0, "mean_absolute_difference_in_changes_between_members_as_percent_of_their_mean_size": 9.7}, "r²SCAN-D4 against ωB97M-V": {"on_each_member's_sign": {"agree": 10, "disagree": 0}, "on_each_pair's_order": {"agree": 39, "disagree": 3, "too_close_to_tell": 3}, "mean_difference": 0.009, "mean_absolute_difference_as_percent_of_the_mean_size": 0.9, "mean_absolute_difference_in_changes_between_members_as_percent_of_their_mean_size": 12.5}, "B2GP-PLYP-D3(BJ) against ωB97M-V": {"on_each_member's_sign": {"agree": 10, "disagree": 0}, "on_each_pair's_order": {"agree": 40, "disagree": 0, "too_close_to_tell": 5}, "mean_difference": 0.052, "mean_absolute_difference_as_percent_of_the_mean_size": 0.5, "mean_absolute_difference_in_changes_between_members_as_percent_of_their_mean_size": 6.5}, "CCSD(T) against ωB97M-V": {"on_each_member's_sign": {"agree": 10, "disagree": 0}, "on_each_pair's_order": {"agree": 40, "disagree": 0, "too_close_to_tell": 5}, "mean_difference": -0.132, "mean_absolute_difference_as_percent_of_the_mean_size": 0.9, "mean_absolute_difference_in_changes_between_members_as_percent_of_their_mean_size": 10.2}}}, {"quantity": "the threshold at 0 K of dissociative attachment, with the electron on what remains, in eV", "methods_and_checks": ["A threshold is the least energy that an electron has to bring for the parts at rest, with no barrier or resonance calculated, and a negative one means that the step gives out energy. Single points in PySCF, in a triple-zeta basis with diffuse functions (quadruple zeta for CCSD(T)), on ωB97X-D3(BJ) structures, with a shared spin–orbit shift and, unless the value is vertical, zero-point energy. A member may never have been made. Each ion has the lowest form that any start reached. Other isomers weren't searched for, and may lie lower. Thresholds of attachment aren't checked against measurements."], "members": [{"member": "e⁻ + HCN → CH⁻ + N", "ωB97M-V": 8.41, "PBE0-D3(BJ)": 8.22, "r²SCAN-D4": 8.01, "B2GP-PLYP-D3(BJ)": 8.41, "CCSD(T)": 8.31}, {"member": "e⁻ + FCN → CF⁻ + N", "ωB97M-V": 6.78, "PBE0-D3(BJ)": 6.69, "r²SCAN-D4": 6.43, "B2GP-PLYP-D3(BJ)": 6.77, "CCSD(T)": 6.72}, {"member": "e⁻ + ClCN → CCl⁻ + N", "ωB97M-V": 6.75, "PBE0-D3(BJ)": 6.61, "r²SCAN-D4": 6.36, "B2GP-PLYP-D3(BJ)": 6.73, "CCSD(T)": 6.62}, {"member": "e⁻ + BrCN → CBr⁻ + N", "ωB97M-V": 6.64, "PBE0-D3(BJ)": 6.46, "r²SCAN-D4": 6.2, "B2GP-PLYP-D3(BJ)": 6.6, "CCSD(T)": 6.48}, {"member": "e⁻ + ICN → CI⁻ + N", "ωB97M-V": 6.64, "PBE0-D3(BJ)": 6.42, "r²SCAN-D4": 6.15, "B2GP-PLYP-D3(BJ)": 6.6, "CCSD(T)": 6.46}, {"member": "e⁻ + C2N2 → NCC⁻ + N", "ωB97M-V": 5.8, "PBE0-D3(BJ)": 5.64, "r²SCAN-D4": 5.42, "B2GP-PLYP-D3(BJ)": 5.96, "CCSD(T)": 5.83}, {"member": "e⁻ + MeCN → CMe⁻ + N", "ωB97M-V": 8.76, "PBE0-D3(BJ)": 8.59, "r²SCAN-D4": 8.34, "B2GP-PLYP-D3(BJ)": 8.76, "CCSD(T)": 8.63}, {"member": "e⁻ + CH2FCN → CH2FC⁻ (as loosely held pieces) + N", "note": "CH2FC⁻ has 1 stretched or broken C–F bond (3.76 Å), 1 stretched or broken C–H bond (2.46 Å) and 1 new C–H contact at a bonding distance (1.24 Å). Without the long bonds, its pieces are C2H2 (Hirshfeld charge -0.43) and F (Hirshfeld charge -0.57). So this value isn't comparable with an intact ion's.", "ωB97M-V": 4.42, "PBE0-D3(BJ)": 4.5, "r²SCAN-D4": 4.27, "B2GP-PLYP-D3(BJ)": 4.29, "CCSD(T)": 4.21}, {"member": "e⁻ + CF3CN → CF3C⁻ + N", "ωB97M-V": 6.68, "PBE0-D3(BJ)": 6.57, "r²SCAN-D4": 6.31, "B2GP-PLYP-D3(BJ)": 6.7, "CCSD(T)": 6.64}, {"member": "e⁻ + HC3N → CHCC⁻ + N", "note": "The singlet of CHCC⁻ lies too close to its triplet to be sure of its spin.", "ωB97M-V": 6.48, "PBE0-D3(BJ)": 6.31, "r²SCAN-D4": 6.06, "B2GP-PLYP-D3(BJ)": 6.63, "CCSD(T)": 6.48}], "agreement": {"margin": 0.05, "all methods": {"on_each_member's_sign": {"agree": 10, "disagree": 0}, "on_each_pair's_order": {"agree": 38, "disagree": 0, "too_close_to_tell": 7}}, "PBE0-D3(BJ) against ωB97M-V": {"on_each_member's_sign": {"agree": 10, "disagree": 0}, "on_each_pair's_order": {"agree": 40, "disagree": 0, "too_close_to_tell": 5}, "mean_difference": -0.135, "mean_absolute_difference_as_percent_of_the_mean_size": 2.2, "mean_absolute_difference_in_changes_between_members_as_percent_of_their_mean_size": 6.5}, "r²SCAN-D4 against ωB97M-V": {"on_each_member's_sign": {"agree": 10, "disagree": 0}, "on_each_pair's_order": {"agree": 40, "disagree": 0, "too_close_to_tell": 5}, "mean_difference": -0.381, "mean_absolute_difference_as_percent_of_the_mean_size": 5.7, "mean_absolute_difference_in_changes_between_members_as_percent_of_their_mean_size": 6.9}, "B2GP-PLYP-D3(BJ) against ωB97M-V": {"on_each_member's_sign": {"agree": 10, "disagree": 0}, "on_each_pair's_order": {"agree": 38, "disagree": 0, "too_close_to_tell": 7}, "mean_difference": 0.009, "mean_absolute_difference_as_percent_of_the_mean_size": 0.8, "mean_absolute_difference_in_changes_between_members_as_percent_of_their_mean_size": 7.3}, "CCSD(T) against ωB97M-V": {"on_each_member's_sign": {"agree": 10, "disagree": 0}, "on_each_pair's_order": {"agree": 38, "disagree": 0, "too_close_to_tell": 7}, "mean_difference": -0.098, "mean_absolute_difference_as_percent_of_the_mean_size": 1.5, "mean_absolute_difference_in_changes_between_members_as_percent_of_their_mean_size": 7.2}}}]}